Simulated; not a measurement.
{"formula": "AcCrMoO6", "space_group": "P312", "property": "relaxed structure and formation energy", "method": {"name": "r²SCAN+U (U = 1 eV on Cr and 2.7 eV on Mo)", "program": "dft", "known_error": "On oxides and halides with a U in our tests, it missed measured formation enthalpies by 0.03 eV per atom and volumes by 1% on average."}, "notes": ["A learned potential took the relaxation's first steps, and DFT finished it. No distortion of lower symmetry was looked for, except any that an order of spins or orbitals brings, so the crystal may be unstable against one.", "The values with spin–orbit coupling rest on a further run, with no atom moved and the spins started along c. All the others leave it out.", "The hull is built from a list of measured and predicted phases of these elements, in the same method. Most of those were relaxed by a learned potential and then loosely by DFT, which in a few left the potential's cell as it was.", "The energies of the metals with a U, and of O₂, F₂ and Cl₂, each have a shift that is fitted to measured formation enthalpies.", "The formation energy is relative to Cr's fitted energy, fcc Ac, Mo's fitted energy and O₂'s fitted energy.", "Our list of phases has no other structure of this formula, so none was compared.", "Actinium has no stable isotope, so this crystal is radioactive.", "In our tests on oxides, the gap in r²SCAN with a U missed measured ones by 0.5 eV on average, and was about as often too wide as too narrow.", "r²SCAN+U can choose the wrong magnetic order, or give one to a crystal that really has none."], "values": {"formation_energy_eV_per_atom": -2.668, "energy_above_hull_meV_per_atom": 38, "band_gap_eV": 1.49, "gap_is_direct": false, "least_direct_gap_eV": 1.75, "density_g_per_cm3": 6.32, "volume_Å3_per_atom": 13.74, "magnetic_order": "ferromagnetic", "kind_of_order_is_decided_in_this_method": true, "net_moment_μB_per_formula_unit": 3.0, "formation_energy_with_spin_orbit_eV_per_atom": -2.666, "band_gap_with_spin_orbit_eV": 1.46, "dimensions_of_bonding": 3, "is_polar": false, "nearest_neighbours_Å": {"Mo–O": 1.92, "Cr–O": 1.98, "Ac–O": 2.53}, "neighbours": {"Cr": "6 O at 1.98 Å [CrO₆ octahedron, angles 78 to 98°]", "Ac": "6 O at 2.53 Å [AcO₆ octahedron, angles 85 to 96°]", "Mo": "6 O at 1.92 Å [MoO₆ octahedron, angles 81 to 98°]", "O": "1 Mo at 1.92 Å, 1 Cr at 1.98 Å (Mo–O–Cr 100°) and 1 Ac at 2.53 Å"}, "shortest_distances_of_other_pairs_Å": {"Cr–Mo": 2.99}, "lowest_mixture_of_other_formulas": [{"formula": "Ac2Mo3O12", "space_group": "C2/c", "share_of_atoms": 0.63, "formation_energy_eV_per_atom": -2.658, "structure_is_by_analogy": true}, {"formula": "Cr2O3", "space_group": "R-3c", "share_of_atoms": 0.185, "formation_energy_eV_per_atom": -2.375, "structure_is_from": "the Materials Project"}, {"formula": "AcCrO3", "space_group": "Pm-3m", "share_of_atoms": 0.185, "formation_energy_eV_per_atom": -3.195, "structure_is_from": "the Materials Project"}], "energy_above_that_mixture_meV_per_atom": 38}, "structure": {"cell": {"a": 5.184, "c": 5.314}, "sites": [["Cr", "1a", 0, 0, 0], ["Ac", "1d", "1/3", "2/3", 0.5], ["Mo", "1e", "2/3", "1/3", 0], ["O", "6l", 0.3416, 0.0532, 0.7958]], "relaxed_in": "r²SCAN+U (U = 1 eV on Cr and 2.7 eV on Mo)", "before_relaxation": {"source": "a calculated one from the Alexandria database", "space_group": "P312", "cell": {"a": 5.26, "c": 5.351}, "sites": [["Cr", "1a", 0, 0, 0], ["Ac", "1d", "1/3", "2/3", 0.5], ["Mo", "1e", "2/3", "1/3", 0], ["O", "6l", 0.3427, 0.0493, 0.7941]]}}, "notes_on_the_results": {"notes": ["Through its 6 O, Cr shares edges with 3 Mo, and corners with 6 Ac. Through its 6 O, Ac shares corners with 6 Cr and 6 Mo. Through its 6 O, Mo shares edges with 3 Cr, and corners with 6 Ac.", "Occupations of the d shells' natural orbitals, out of 1 for each spin, with U = 1 eV on Cr and 2.7 eV on Mo: Cr, majority 0.98, 0.97 × 2, 0.31 × 2 and minority 0.24 × 2, 0.09 × 2, 0.08; Mo, majority 0.43 × 2, 0.40 × 2, 0.35 and minority 0.42 × 2, 0.34 × 2, 0.32.", "The band gap is indirect, from a point near k = (0.66, −0.33, 0.01) to Γ. Both edges of the gap belong to the majority spin. The least direct gap within one spin lies at a point near k = (0.66, −0.32, 0.02). Here k is in the reciprocal axes of the conventional cell."]}, "run_times": {"relaxation_and_ground_state": ["The learned potential PET-OMat, first guess at the structure, which DFT may not use (9 atoms): 7 s on 4 vCPUs (AMD EPYC).", "r²SCAN+U single point, 8 runs: from 5 s (9 atoms, 4×4×4 k-mesh, light settings) to 91 s (9 atoms, 7×7×7 k-mesh, spin-polarised) on 4 vCPUs, summing to 3.9 min.", "r²SCAN+U single point, 4 runs (spin-polarised): from 14 s (36 atoms, 16 k-points, light settings) to 3.1 min (36 atoms, 128 k-points) on 16 vCPUs (Intel Xeon), summing to 4.3 min.", "r²SCAN+U relaxation (9 atoms, 81 k-points, spin-polarised, 5 steps): 77 s on 4 vCPUs (Intel Xeon).", "r²SCAN+U single point with band energies, 2 runs (9 atoms, 8×8×8 k-mesh, spin-polarised): 19 s (bands at 42 k-points) and 24 s (bands at 65 k-points) on 16 vCPUs (Intel Xeon).", "r²SCAN+U single point with band energies, 2 runs (9 atoms, spin-polarised): 34 s (4×4×4 k-mesh, bands at 15 k-points) and 1.7 min (8×8×8 k-mesh, bands at 22 k-points) on 4 vCPUs (Intel Xeon).", "r²SCAN+U+SOC single point with band energies (9 atoms, 4×4×4 k-mesh, bands at 15 k-points): 3.6 min on 4 vCPUs (Intel Xeon).", "Together these used 2.1 vCPU-hours."]}}